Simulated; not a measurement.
{"formula": "BaNiAl4", "space_group": "Pmma", "property": "relaxed structure and formation energy", "method": {"name": "r²SCAN", "program": "dft", "known_error": "On alloys and other crystals with few anions or none in our tests, it missed measured formation enthalpies by 0.05 eV per atom and volumes by 1.5% on average. Its competing phases and elements may have used any of our builds. Put on one zero, their energies agreed within 0.13 meV per atom in nine of ten, but about one magnetic run in fifty ended in another state."}, "notes": ["A learned potential took the relaxation's first steps, and DFT finished it. No distortion of lower symmetry was looked for, except any that an order of spins or orbitals brings, so the crystal may be unstable against one.", "The hull is built from a list of measured and predicted phases of these elements, in the same method. Most of those were relaxed by a learned potential and then loosely by DFT, which in a few left the potential's cell as it was.", "In our tests the cohesive energies of 22 transition metals missed by 0.4 eV per atom on average, and a compound carries its elements' errors in proportion.", "The states at the Fermi level are averaged over about 0.1 eV.", "A label such as Al1 counts that element's sites, in the structure's order.", "The formation energy is relative to bcc Ba, ferromagnetic fcc Ni and fcc Al.", "Our list of phases has no other structure of this formula, so none was compared."], "structure": {"cell": {"a": 7.771, "b": 4.002, "c": 8.016}, "sites": [["Ba", "2e", 0.25, 0, 0.4144], ["Ni", "2e", 0.25, 0, 0.8484], ["Al", "2a", 0, 0, 0], ["Al", "2f", 0.25, 0.5, 0.0567], ["Al", "4j", 0.0745, 0.5, 0.761]], "relaxed_in": "r²SCAN", "before_relaxation": {"source": "a calculated one from the Alexandria database", "space_group": "Pmma", "cell": {"a": 7.798, "b": 4.039, "c": 7.984}, "sites": [["Ba", "2e", 0.25, 0, 0.4118], ["Ni", "2e", 0.25, 0, 0.8441], ["Al", "2a", 0, 0, 0], ["Al", "2f", 0.25, 0.5, 0.0571], ["Al", "4j", 0.0729, 0.5, 0.7566]]}}, "values": {"formation_energy_eV_per_atom": -0.412, "energy_above_hull_meV_per_atom": 24, "cohesive_energy_eV_per_atom": 3.92, "band_gap_eV": 0.0, "states_at_fermi_level_per_eV_per_atom": 0.3, "unenhanced_sommerfeld_coefficient_mJ_per_K2_per_mol_of_atoms": 0.7, "density_g_per_cm3": 4.05, "volume_Å3_per_atom": 20.77, "magnetic_order": "none", "dimensions_of_bonding": 3, "is_polar": false, "nearest_neighbours_Å": {"Ni–Al": 2.29, "Ba–Ni": 3.48}, "neighbours": {"Ba": "1 Ni at 3.48 Å, 12 Al at 3.50 to 3.85 Å and 4 Ba (2 at 4.00 and 2 at 4.12 Å)", "Ni": "8 Al (2 at 2.29, 4 at 2.52 and 2 at 2.61 Å) and 1 Ba at 3.48 Å", "Al1": "2 Ni at 2.29 Å (180° apart), 8 Al at 2.83 Å and 2 Ba at 3.85 Å", "Al2": "2 Ni at 2.61 Å, 8 Al (2 at 2.74, 4 at 2.83 and 2 at 2.91 Å) and 2 Ba at 3.50 Å", "Al3": "2 Ni at 2.52 Å, 5 Al at 2.73 to 2.91 Å and 4 Ba (2 at 3.51 and 2 at 3.68 Å)"}, "lowest_mixture_of_other_formulas": [{"formula": "Ni2Al3", "space_group": "P-3m1", "share_of_atoms": 0.417, "formation_energy_eV_per_atom": -0.64, "structure_is_from": "the Materials Project"}, {"formula": "Ba21Al40", "space_group": "P31m", "share_of_atoms": 0.347, "formation_energy_eV_per_atom": -0.298, "structure_is_from": "the Materials Project"}, {"formula": "BaAl4", "space_group": "I4/mmm", "share_of_atoms": 0.237, "formation_energy_eV_per_atom": -0.28, "structure_is_from": "the Materials Project"}], "energy_above_that_mixture_meV_per_atom": 24}, "notes_on_the_results": {"notes": ["The relaxed crystal is itself among the listed phases, one from Alexandria.", "No lower state came from starting with parallel or opposed spins.", "Its electrons could fill whole bands, but these overlap the next by at least 1.32 eV."]}, "run_times": {"relaxation_and_ground_state": ["The learned potential PET-OMat, first guess at the structure, which DFT may not use (12 atoms): 10 s on 4 vCPUs (AMD EPYC).", "r²SCAN single point, 8 runs (12 atoms): from 10 s (160 k-points, light settings) to 25 s (160 k-points, spin-polarised, light settings) on 4 vCPUs (AMD EPYC), summing to 2.1 min.", "r²SCAN single point, 5 runs: from 7 s (12 atoms, 360 k-points) to 11 s (24 atoms, 80 k-points, spin-polarised, light settings) on 16 vCPUs (AMD EPYC), summing to 50 s.", "r²SCAN relaxation, 2 runs (12 atoms): 10 s (160 k-points, 5 steps) and 12 s (360 k-points, 4 steps) on 16 vCPUs (AMD EPYC).", "r²SCAN single point with band energies (12 atoms, 192 k-points, bands at 170 k-points): 8 s on 16 vCPUs (AMD EPYC).", "Together these used 30 vCPU-minutes."]}}